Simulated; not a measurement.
{"formula": "Ce2PtIn8", "space_group": "P4/mmm", "property": "magnetic ground state among collinear orders", "method": {"name": "r²SCAN", "program": "dft", "known_error": "On compounds of Ce, Yb and the actinides in our tests, it told rightly whether a magnet has a net moment or is an antiferromagnet in 29 of 41, and gave moments to 30 of 43 that have no magnetic order."}, "notes": ["The moments are spins alone, and a site's is that within a sphere whose radius is about 0.4 of its atom's shortest bond.", "The values with spin–orbit coupling rest on a further run, with no atom moved and the spins started along c. All the others leave it out. A small change in Ce's spin doesn't show that the coupling matters little.", "r²SCAN leaves the 4f electron of trivalent Ce at the Fermi level, which can make an insulator a metal. A partly filled 4f shell has several states in r²SCAN, and a calculation can end in one that is up to 0.1 eV per atom above the lowest.", "r²SCAN can give a metal moments that are too large, or that the real one lacks, and can choose the wrong order.", "The moment on Ce is the spin alone, without the orbital moment, which opposes the spin and is usually larger."], "caution": "Some of these results are doubtful; see the notes after them.", "structure": {"cell": {"a": 4.727, "c": 12.181}, "sites": [["Ce", "2g", 0, 0, 0.3082], ["Pt", "1a", 0, 0, 0], ["In", "2e", 0, 0.5, 0.5], ["In", "2h", 0.5, 0.5, 0.3056], ["In", "4i", 0, 0.5, 0.1234]], "relaxed_in": "r²SCAN", "starting_structure": "a calculated one from the Materials Project"}, "values": {"magnetic_order": "antiferromagnetic", "kind_of_order_is_decided_in_this_method": true, "net_moment_μB_per_formula_unit": 0.0, "site_moments_μB": {"Ce": [0.98, -0.98]}, "with_spin_orbit": {"sizes_of_spin_moments_μB": {"Ce": 0.96}}, "without_it_on_the_same_k_points": {"sizes_of_spin_moments_μB": {"Ce": 0.98}}, "list_of_orders": [{"order": "the ground state's order (spins opposed in none of the Ce–Ce pairs at 4.68 Å, all at 4.73 Å and none at 7.52 Å)", "energy_meV_per_magnetic_atom": -8.9}, {"order": "spins opposed in all of the Ce–Ce pairs at 4.68 Å, all at 4.73 Å and none at 7.52 Å", "energy_meV_per_magnetic_atom": -8.1}, {"order": "spins opposed in all of the Ce–Ce pairs at 4.68 Å, all at 4.73 Å and all at 7.52 Å", "energy_meV_per_magnetic_atom": -8.0}, {"order": "spins opposed in none of the Ce–Ce pairs at 4.68 Å, half at 4.73 Å and none at 7.52 Å", "energy_meV_per_magnetic_atom": -5.6}, {"order": "parallel spins", "energy_meV_per_magnetic_atom": 0}]}, "ground_state": {"method": "r²SCAN", "program": "dft", "energy_above_hull_meV_per_atom": 0}, "notes_on_the_results": {"notes": ["By their coarse meshes of k-points, the list's energies can be several meV off.", "Spins are parallel out to 4.67 Å, and opposed in all of the Ce–Ce pairs at 4.73 Å and in all at 6.65 Å. The spins form alternating (110) layers, 3.3 Å apart.", "This is the lowest state found from 13 collinear starts. The list's distances and energies, per Ce, are from rougher runs with fewer k-points, on the structure relaxed from parallel spins. With the two compared states relaxed and with the full k-points, this state lies 7.9 meV per Ce below parallel spins. The list leaves out further states, from −4.6 up."]}}